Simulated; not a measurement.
{"series": "Ions by the loss of Cl from MoCl₃₋ₙBrₙ, in the gas", "what_changes": "the number of Cl ligands that Br replaces, n", "about": "These values are gathered from the members' own records, and the series may have further members that aren't given here. A pair of members is compared in the methods that have both. The methods disagree on it if two put it in opposite orders, each by more than any stated margin, and it's otherwise too close to tell if one is within that margin. Signs are counted likewise. A percentage is null where the mean size is within the margin. Agreement between methods doesn't show that they're right.", "quantities": [{"quantity": "the threshold at 0 K of dissociative attachment, with the electron on what is lost, in eV", "methods_and_checks": ["A threshold is the least energy that an electron has to bring for the parts at rest, with no barrier or resonance calculated, and a negative one means that the step gives out energy. Single points in PySCF, in a triple-zeta basis with diffuse functions (quadruple zeta for CCSD(T)), on ωB97X-D3(BJ) structures, with a shared spin–orbit shift and, unless the value is vertical, zero-point energy. A member may never have been made. Each ion has the lowest form that any start reached. Other isomers weren't searched for, and may lie lower. Thresholds of attachment aren't checked against measurements."], "members": [{"member": "e⁻ + MoCl3 → MoCl2 + Cl⁻", "ωB97M-V": 0.35, "PBE0-D3(BJ)": 0.43, "r²SCAN-D4": 0.47, "B2GP-PLYP-D3(BJ)": 0.48, "CCSD(T)": 0.41}, {"member": "e⁻ + MoCl2Br → MoClBr + Cl⁻", "ωB97M-V": 0.32, "PBE0-D3(BJ)": 0.41, "r²SCAN-D4": 0.46, "B2GP-PLYP-D3(BJ)": 0.48, "CCSD(T)": 0.39}, {"member": "e⁻ + MoClBr2 → MoBr2 + Cl⁻", "ωB97M-V": 0.3, "PBE0-D3(BJ)": 0.4, "r²SCAN-D4": 0.45, "B2GP-PLYP-D3(BJ)": 0.47, "CCSD(T)": 0.37}], "agreement": {"margin": 0.05, "all methods": {"on_each_member's_sign": {"agree": 3, "disagree": 0}, "on_each_pair's_order": {"agree": 0, "disagree": 0, "too_close_to_tell": 3}}, "PBE0-D3(BJ) against ωB97M-V": {"on_each_member's_sign": {"agree": 3, "disagree": 0}, "on_each_pair's_order": {"agree": 0, "disagree": 0, "too_close_to_tell": 3}, "mean_difference": 0.09, "mean_absolute_difference_as_percent_of_the_mean_size": 27.8, "mean_absolute_difference_in_changes_between_members_as_percent_of_their_mean_size": null}, "r²SCAN-D4 against ωB97M-V": {"on_each_member's_sign": {"agree": 3, "disagree": 0}, "on_each_pair's_order": {"agree": 0, "disagree": 0, "too_close_to_tell": 3}, "mean_difference": 0.137, "mean_absolute_difference_as_percent_of_the_mean_size": 42.3, "mean_absolute_difference_in_changes_between_members_as_percent_of_their_mean_size": null}, "B2GP-PLYP-D3(BJ) against ωB97M-V": {"on_each_member's_sign": {"agree": 3, "disagree": 0}, "on_each_pair's_order": {"agree": 0, "disagree": 0, "too_close_to_tell": 3}, "mean_difference": 0.153, "mean_absolute_difference_as_percent_of_the_mean_size": 47.4, "mean_absolute_difference_in_changes_between_members_as_percent_of_their_mean_size": null}, "CCSD(T) against ωB97M-V": {"on_each_member's_sign": {"agree": 3, "disagree": 0}, "on_each_pair's_order": {"agree": 0, "disagree": 0, "too_close_to_tell": 3}, "mean_difference": 0.0667, "mean_absolute_difference_as_percent_of_the_mean_size": 20.6, "mean_absolute_difference_in_changes_between_members_as_percent_of_their_mean_size": null}}}, {"quantity": "the threshold at 0 K of dissociative ionisation, in eV", "methods_and_checks": ["A threshold is the least energy that an electron has to bring for the parts at rest, with no barrier or resonance calculated, and a negative one means that the step gives out energy. Single points in PySCF, in a triple-zeta basis with diffuse functions (quadruple zeta for CCSD(T)), on ωB97X-D3(BJ) structures, with a shared spin–orbit shift and, unless the value is vertical, zero-point energy. A member may never have been made. Each ion has the lowest form that any start reached. Other isomers weren't searched for, and may lie lower. The check that follows covers only the members that are marked as within it. On 16 measured thresholds of dissociative ionisation (of halomethanes, three hydrides and three carbonyls), ωB97M-V is off by a mean of 0.25 eV (2.1%), which passes the limit of 3% that was set beforehand, as do its trends."], "members": [{"member": "e⁻ + MoCl3 → MoCl2⁺ + Cl + 2 e⁻", "ωB97M-V": 12.62, "PBE0-D3(BJ)": 12.59, "r²SCAN-D4": 12.57, "B2GP-PLYP-D3(BJ)": 12.55, "CCSD(T)": 12.55}, {"member": "e⁻ + MoCl2Br → MoClBr⁺ + Cl + 2 e⁻", "ωB97M-V": 12.52, "PBE0-D3(BJ)": 12.46, "r²SCAN-D4": 12.44, "B2GP-PLYP-D3(BJ)": 12.42, "CCSD(T)": 12.43}, {"member": "e⁻ + MoClBr2 → MoBr2⁺ + Cl + 2 e⁻", "ωB97M-V": 12.43, "PBE0-D3(BJ)": 12.34, "r²SCAN-D4": 12.32, "B2GP-PLYP-D3(BJ)": 12.3, "CCSD(T)": 12.32}], "agreement": {"margin": 0.05, "all methods": {"on_each_member's_sign": {"agree": 3, "disagree": 0}, "on_each_pair's_order": {"agree": 3, "disagree": 0}}, "PBE0-D3(BJ) against ωB97M-V": {"on_each_member's_sign": {"agree": 3, "disagree": 0}, "on_each_pair's_order": {"agree": 3, "disagree": 0}, "mean_difference": -0.06, "mean_absolute_difference_as_percent_of_the_mean_size": 0.5, "mean_absolute_difference_in_changes_between_members_as_percent_of_their_mean_size": 31.6}, "r²SCAN-D4 against ωB97M-V": {"on_each_member's_sign": {"agree": 3, "disagree": 0}, "on_each_pair's_order": {"agree": 3, "disagree": 0}, "mean_difference": -0.08, "mean_absolute_difference_as_percent_of_the_mean_size": 0.6, "mean_absolute_difference_in_changes_between_members_as_percent_of_their_mean_size": 31.6}, "B2GP-PLYP-D3(BJ) against ωB97M-V": {"on_each_member's_sign": {"agree": 3, "disagree": 0}, "on_each_pair's_order": {"agree": 3, "disagree": 0}, "mean_difference": -0.1, "mean_absolute_difference_as_percent_of_the_mean_size": 0.8, "mean_absolute_difference_in_changes_between_members_as_percent_of_their_mean_size": 31.6}, "CCSD(T) against ωB97M-V": {"on_each_member's_sign": {"agree": 3, "disagree": 0}, "on_each_pair's_order": {"agree": 3, "disagree": 0}, "mean_difference": -0.09, "mean_absolute_difference_as_percent_of_the_mean_size": 0.7, "mean_absolute_difference_in_changes_between_members_as_percent_of_their_mean_size": 21.1}}}, {"quantity": "the threshold at 0 K of dissociative attachment, with the electron on what remains, in eV", "methods_and_checks": ["A threshold is the least energy that an electron has to bring for the parts at rest, with no barrier or resonance calculated, and a negative one means that the step gives out energy. Single points in PySCF, in a triple-zeta basis with diffuse functions (quadruple zeta for CCSD(T)), on ωB97X-D3(BJ) structures, with a shared spin–orbit shift and, unless the value is vertical, zero-point energy. A member may never have been made. Each ion has the lowest form that any start reached. Other isomers weren't searched for, and may lie lower. Thresholds of attachment aren't checked against measurements."], "members": [{"member": "e⁻ + MoCl3 → MoCl2⁻ + Cl", "ωB97M-V": 1.58, "PBE0-D3(BJ)": 1.57, "r²SCAN-D4": 1.71, "B2GP-PLYP-D3(BJ)": 1.63, "CCSD(T)": 1.48}, {"member": "e⁻ + MoCl2Br → MoClBr⁻ + Cl", "ωB97M-V": 1.43, "PBE0-D3(BJ)": 1.45, "r²SCAN-D4": 1.59, "B2GP-PLYP-D3(BJ)": 1.52, "CCSD(T)": 1.34}, {"member": "e⁻ + MoClBr2 → MoBr2⁻ + Cl", "ωB97M-V": 1.3, "PBE0-D3(BJ)": 1.33, "r²SCAN-D4": 1.48, "B2GP-PLYP-D3(BJ)": 1.42, "CCSD(T)": 1.21}], "agreement": {"margin": 0.05, "all methods": {"on_each_member's_sign": {"agree": 3, "disagree": 0}, "on_each_pair's_order": {"agree": 3, "disagree": 0}}, "PBE0-D3(BJ) against ωB97M-V": {"on_each_member's_sign": {"agree": 3, "disagree": 0}, "on_each_pair's_order": {"agree": 3, "disagree": 0}, "mean_difference": 0.0133, "mean_absolute_difference_as_percent_of_the_mean_size": 1.4, "mean_absolute_difference_in_changes_between_members_as_percent_of_their_mean_size": 14.3}, "r²SCAN-D4 against ωB97M-V": {"on_each_member's_sign": {"agree": 3, "disagree": 0}, "on_each_pair's_order": {"agree": 3, "disagree": 0}, "mean_difference": 0.157, "mean_absolute_difference_as_percent_of_the_mean_size": 10.9, "mean_absolute_difference_in_changes_between_members_as_percent_of_their_mean_size": 17.9}, "B2GP-PLYP-D3(BJ) against ωB97M-V": {"on_each_member's_sign": {"agree": 3, "disagree": 0}, "on_each_pair's_order": {"agree": 3, "disagree": 0}, "mean_difference": 0.0867, "mean_absolute_difference_as_percent_of_the_mean_size": 6.0, "mean_absolute_difference_in_changes_between_members_as_percent_of_their_mean_size": 25.0}, "CCSD(T) against ωB97M-V": {"on_each_member's_sign": {"agree": 3, "disagree": 0}, "on_each_pair's_order": {"agree": 3, "disagree": 0}, "mean_difference": -0.0933, "mean_absolute_difference_as_percent_of_the_mean_size": 6.5, "mean_absolute_difference_in_changes_between_members_as_percent_of_their_mean_size": 3.6}}}]}